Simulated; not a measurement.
{"formula": "Ba2Ge2Te5", "space_group": "Pna2_1", "property": "point defect", "of": {"defect": "Ba vacancy", "site": ["Ba", "4a", 0.181, 0.0613, 0.4829]}, "method": {"name": "HSE06 supercell at one k-point, with the atoms held where r²SCAN+rVV10 left them after a search in PBEsol, and corrected for its size", "program": "VASP 6.6.1, with our DFT code for the band gap and the permittivities, and pydefect 0.10.1 for the correction"}, "notes": ["Charges from +2 to −2 were calculated, in a supercell of 72 atoms whose images lie 13.6 Å apart. There, at one mean-value k-point, away from Γ, VASP relaxed twelve defect structures with PBEsol, and then, with r²SCAN+rVV10, the best at each charge that the defect held. A relaxation stops, often at its first step in the second functional, once it is predicted to gain under 4 meV more in the first or 8 meV in the second, and that gain is counted. One that runs out of steps may have up to 50 meV left. The size correction (after Kumagai and Oba) uses a static permittivity of 13.5 to 14.6 by axis. Of two sites it is on the one that is lowest at a charge of 0, by 0.01 eV in PBEsol. Its other charges were started only there, and on another site its levels may differ.", "The remaining notes are on the crystal's structure and ground state.", "Without spin–orbit coupling, a narrow gap in r²SCAN+rVV10 of a compound of Sb, Te, Hg or Tl can be too wide as well as too narrow."], "caution": "Some of these results are doubtful; see the notes after them.", "structure": {"cell": {"a": 13.426, "b": 9.211, "c": 9.993}, "sites": [["Ba", "4a", 0.1658, 0.1044, 0], ["Ba", "4a", 0.181, 0.0613, 0.4829], ["Ge", "4a", 0.0223, 0.3213, 0.6901], ["Ge", "4a", 0.0634, 0.5246, 0.3563], ["Te", "4a", 0.0044, 0.9545, 0.2382], ["Te", "4a", 0.0551, 0.6774, 0.9483], ["Te", "4a", 0.0811, 0.7013, 0.5549], ["Te", "4a", 0.2116, 0.3766, 0.2624], ["Te", "4a", 0.2151, 0.3441, 0.7178]], "relaxed_in": "r²SCAN+rVV10", "starting_structure": "a calculated one from the Materials Project"}, "values": {"host_band_gap_eV": 1.35, "stable_charges": [0, -1, -2], "further_charges_may_be_stable": true, "transition_levels": [{"charges": "0/-1", "above_valence_band_eV": null, "below_conduction_band_eV": null}, {"charges": "-1/-2", "above_valence_band_eV": 0.57, "below_conduction_band_eV": 0.77}]}, "ground_state": {"method": "r²SCAN+rVV10", "program": "our DFT code", "energy_above_hull_meV_per_atom": 0, "magnetic_order": "none"}, "notes_on_the_results": {"notes": ["VASP then ran HSE06 on three of the defect's structures and on the perfect cell, with the atoms held. Those are the states that were stable in r²SCAN or might become so, and the hybrid hasn't tested any other charge. The valence-band top is the perfect cell's highest level, moved by r²SCAN's step from its k-point to the true top, and the gap of 1.3 eV is HSE06's by our DFT code. These values leave out spin–orbit coupling, which narrows the ground state's gap by 0.04 eV.", "A carrier is widely spread in the hybrid. In so small a cell its exchange with itself and the size correction then make its level too deep, so that isn't settled. In our tests such acceptors came out 0.15 to 0.35 eV deeper than measured.", "As the Fermi level rises through the gap, the defect's charge goes from 0 to −1, then −2. (0/−1) isn't settled, and came out 0.02 eV above the valence-band top and 1.33 eV below the conduction-band bottom. (−1/−2) lies 0.57 eV above the valence-band top and 0.77 eV below the conduction-band bottom. No positive state was found to be stable in the gap.", "Counting from the valence-band top, the study from r²SCAN+rVV10's energies, in the same gap, has (0/−1) not settled; (−1/−2) at 0.63 eV.", "At a charge of 0, its 9 nearest Te (at first 3.54 to 4.00 Å away) move by up to 0.1 Å outwards and 0.2 Å inwards, and its nearest Ge (at first 3.82 Å away) moves about 0.15 Å inwards. At a charge of −1, with one unpaired electron and 78% of the atoms' spin on two Te, its 9 nearest Te (at first 3.54 to 4.00 Å away) move by up to 0.2 Å inwards, and its nearest Ge (at first 3.82 Å away) moves about 0.15 Å inwards. At a charge of −2, its 9 nearest Te (at first 3.54 to 4.00 Å away) move by under 0.05 Å on average, and its nearest Ge (at first 3.82 Å away) moves about 0.15 Å inwards.", "At a charge of 0 a carrier has a wide orbital, which in so small a cell gains up to 0.05 eV too much by exchange with itself, so it may be bound that much less.", "The study in r²SCAN has these doubts, which the hybrid hasn't tested. Two or more of the vacancy's holes can bond the anions around it in many ways, and the search began from few of those. In our tests on cations' vacancies a wider one lowered some states by over 1 eV, and changed the stable charges of 25 of 38, mostly by adding a positive one low in the gap. So at the charges that hold that many holes the energy may be too high, and a stable charge or a level may be missing or wrong."], "on_the_method": {"known_error": "This sort of defect wasn't checked systematically, but donors' levels deeper than 0.1 eV were 0.3 eV from measured ones on average, and anion vacancies' 0.5 eV."}}, "run_times": {"this_property": ["Our DFT code, r²SCAN single point (36 atoms, 8 k-points): 46 s on 4 vCPUs (AMD EPYC).", "Our DFT code, r²SCAN single point (36 atoms, 36 k-points): 34 s on 16 vCPUs (AMD EPYC).", "Our DFT code, r²SCAN single point with band energies, 4 runs (36 atoms, 8 k-points): from 39 s (bands at 14 k-points) to 1.8 min (bands at 53 k-points) on 16 vCPUs (AMD EPYC), summing to 4.3 min.", "Our DFT code, HSE06 single point with band energies (36 atoms, 4 k-points, bands at 3 k-points): 6.3 min on 32 vCPUs (Intel Xeon).", "Our DFT code, r²SCAN single point with band energies (36 atoms, 24 k-points, bands at 4 k-points): 44 s on 16 vCPUs (Intel Xeon).", "Our DFT code, r²SCAN DFPT Γ-point phonons, permittivity and Born charges with their ground state (36 atoms, 24 k-points, further k-points of its own for the field's response): 23 min on 16 vCPUs (Intel Xeon).", "pydefect, finite-size charge corrections, 13 runs: 2 to 3 s each on 4 vCPUs, summing to 33 s.", "Its runs, timed or not, include those on the perfect crystal, and the semilocal search for the defect's structures."]}}